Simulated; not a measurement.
{"formula": "La3Mn2N5", "space_group": "Immm", "property": "relaxed structure and formation energy", "method": {"name": "r²SCAN", "program": "dft", "known_error": "On magnetic metals in our tests, it missed measured formation enthalpies by 0.08 eV per atom and volumes by 2% on average. Its competing phases and elements may have used any of our builds. Put on one zero, their energies agreed within 0.13 meV per atom in nine of ten, but about one magnetic run in fifty ended in another state."}, "notes": ["A learned potential took the relaxation's first steps, and DFT finished it. No distortion of lower symmetry was looked for, except any that an order of spins or orbitals brings, so the crystal may be unstable against one.", "The hull is built from a list of measured and predicted phases of these elements, in the same method. Most of those were relaxed by a learned potential and then loosely by DFT, which in a few left the potential's cell as it was.", "In our tests the cohesive energies of 22 transition metals missed by 0.4 eV per atom on average, and a compound carries its elements' errors in proportion.", "A label such as La1 counts that element's sites, in the structure's order.", "Our list of phases has no other structure of this formula, so none was compared.", "r²SCAN can give a metal moments that are too large, or that the real one lacks, and can choose the wrong order."], "caution": "Some of these results are doubtful; see the notes after them.", "structure": {"cell": {"a": 3.563, "b": 3.935, "c": 20.834}, "sites": [["La", "2a", 0, 0, 0], ["La", "4i", 0, 0, 0.187], ["Mn", "4i", 0, 0, 0.4044], ["N", "2c", 0.5, 0.5, 0], ["N", "4i", 0, 0, 0.3088], ["N", "4j", 0.5, 0, 0.0966]], "relaxed_in": "r²SCAN", "before_relaxation": {"source": "a calculated one, made by putting other elements into a structure from the Materials Project or the Crystallography Open Database and relaxing it with the learned potential PET-OMat", "space_group": "Immm", "cell": {"a": 3.621, "b": 3.824, "c": 20.664}, "sites": [["La", "2a", 0, 0, 0], ["La", "4i", 0, 0, 0.1848], ["Mn", "4i", 0, 0, 0.4062], ["N", "2c", 0.5, 0.5, 0], ["N", "4i", 0, 0, 0.3092], ["N", "4j", 0.5, 0, 0.0949]]}}, "values": {"formation_energy_eV_per_atom": -1.188, "energy_above_hull_meV_per_atom": 36, "cohesive_energy_eV_per_atom": 5.41, "band_gap_eV": 0.0, "states_at_fermi_level_per_eV_per_atom": 0.18, "unenhanced_sommerfeld_coefficient_mJ_per_K2_per_mol_of_atoms": 0.42, "density_g_per_cm3": 6.78, "volume_Å3_per_atom": 14.6, "magnetic_order": "antiferromagnetic", "kind_of_order_is_decided_in_this_method": true, "net_moment_μB_per_formula_unit": 0.0, "dimensions_of_bonding": 3, "is_polar": false, "nearest_neighbours_Å": {"Mn–N": 1.97, "La–N": 2.54}, "neighbours": {"La1": "8 N (4 at 2.65 and 4 at 2.69 Å), 8 Mn at 3.32 Å and 2 La at 3.56 Å [distorted LaN₈ cube]", "La2": "7 N (1 at 2.54, 2 at 2.59 and 4 at 2.66 Å), 4 Mn at 3.27 Å and 9 La at 3.56 to 3.93 Å", "Mn": "4 N (2 at 1.97 and 2 at 1.99 Å) and 8 La (4 at 3.27 and 4 at 3.32 Å)", "N1": "2 Mn at 1.99 Å (180° apart) and 4 La at 2.65 Å", "N2": "1 Mn at 1.99 Å and 5 La (1 at 2.54 and 4 at 2.66 Å)", "N3": "2 Mn at 1.97 Å (179° apart) and 4 La (2 at 2.59 and 2 at 2.69 Å)"}, "shortest_distances_of_other_pairs_Å": {"Mn–Mn": 3.56}, "lowest_mixture_of_other_formulas": [{"formula": "La2MnN3", "space_group": "Immm", "share_of_atoms": 0.6, "formation_energy_eV_per_atom": -1.276, "structure_is_by_analogy": true}, {"formula": "LaMnN2", "space_group": "Pmmn", "share_of_atoms": 0.4, "formation_energy_eV_per_atom": -1.147, "structure_is_from": "our own calculations"}], "energy_above_that_mixture_meV_per_atom": 36}, "notes_on_the_results": {"notes": ["The states at the Fermi level are averaged over about 0.1 eV. Its bands overlap so little that this average may be what gives it most of them, so they and the Sommerfeld coefficient are only rough.", "Through its 8 N, La1 shares faces with 2 La, edges with 4 La and 8 Mn, and corners with 8 La. Through its 7 N, La2 shares faces with 2 La, edges with 7 La and 4 Mn, and corners with 6 La and 1 Mn. Through its 4 N, Mn shares edges with 8 La, and corners with 1 La and 3 Mn (Mn–N–Mn 179 to 180°).", "The formation energy is relative to double hcp La, antiferromagnetic δ-Mn (lower in r²SCAN than its usual form) and N₂ molecules.", "It has no gap, as the valence and conduction bands overlap, by at least 0.16 eV.", "Its bands, in r²SCAN, touch or overlap only slightly, and that functional can close a real gap."]}, "run_times": {"relaxation_and_ground_state": ["r²SCAN single point, 8 runs (10 atoms): from 10 s (240 k-points, light settings) to 25 s (240 k-points, spin-polarised, light settings) on 4 vCPUs (AMD EPYC), summing to 2.5 min.", "r²SCAN single point, 17 runs (spin-polarised): from 9 s (20 atoms, 100 k-points, light settings) to 49 s (40 atoms, 100 k-points, light settings) on 16 vCPUs (AMD EPYC), summing to 4.8 min.", "r²SCAN relaxation, 4 runs (spin-polarised): from 18 s (10 atoms, 288 k-points, 6 steps) to 28 s (20 atoms, 162 k-points, 6 steps) on 16 vCPUs (AMD EPYC), summing to 98 s.", "r²SCAN single point with band energies, 3 runs (20 atoms, 315 k-points, spin-polarised): from 34 s (bands at 15 k-points) to 69 s (bands at 246 k-points) on 16 vCPUs (AMD EPYC), summing to 2.4 min.", "Together these used 2.5 vCPU-hours."]}}